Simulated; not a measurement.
{"formula": "TlMoOI4", "space_group": "C2", "property": "electric field gradients and quadrupole couplings", "method": {"name": "r²SCAN+U+rVV10 (U = 2.7 eV on Mo)", "program": "dft", "known_error": "In our tests on 74 crystals, none a known magnet or with a U, 83 quadrupole couplings lay typically 10% from the measured ones, but small ones can be far off, and in four salts with nearly degenerate d orbitals Fe's Mössbauer splittings were mostly 1.6 to 3 times too large."}, "notes": ["The gradients are for atoms at rest. Vzz is the tensor's principal value of largest size. A coupling is the size of eQVzz/h, for the isotope's tabulated quadrupole moment Q (Stone, IAEA, INDC(NDS)-0833, 2021). A site's number counts its element's sites in the structure's order.", "Spin–orbit coupling is left out, which can move the gradients at and beside Tl and I. In our tests it moved some heavy elements' by next to nothing, and Bi's in Bi₂Se₃ by over half.", "We haven't compared a gradient at Tl with measurement, so the known error doesn't cover it.", "The gradients are those of the magnetic state, whose order, uneven filling of the orbitals or slight distortion can give a site a gradient or an asymmetry that the structure's symmetry forbids. Where it makes a site's atoms differ, the largest is given. An NQR line leaves out the hyperfine field of that order, which would split it.", "The remaining notes are on the crystal's structure and ground state.", "r²SCAN+U+rVV10 can choose the wrong magnetic order, or give one to a crystal that really has none.", "A U can give moments to a compound with one d electron that really has none, as it does the metal SrVO₃, and VO₂, whose ions really pair."], "caution": "Some of these results are doubtful; see the notes after them.", "structure": {"cell": {"a": 14.354, "b": 3.998, "c": 8.214, "beta": 107.22}, "sites": [["Tl", "2a", 0, 0, 0], ["Mo", "2b", 0, 0.4124, 0.5], ["O", "2b", 0, 0.9816, 0.5], ["I", "4c", 0.1384, 0.5031, 0.3347], ["I", "4c", 0.1451, 0.4977, 0.8052]], "relaxed_in": "r²SCAN+U+rVV10 (U = 2.7 eV on Mo)", "starting_structure": "a calculated one from the Open Quantum Materials Database"}, "values": {"sites": {"Tl": {"Vzz_1e21_V_per_m2": -3.63, "asymmetry": 0.9}, "Mo": {"Vzz_1e21_V_per_m2": -3.21, "asymmetry": 0.89, "isotope": "95Mo", "quadrupole_coupling_size_MHz": 1.71, "highest_NQR_line_MHz": 0.459}, "O": {"Vzz_1e21_V_per_m2": -0.94, "asymmetry": 0.38, "isotope": "17O", "quadrupole_coupling_size_MHz": 0.582, "highest_NQR_line_MHz": 0.17}, "I1": {"Vzz_1e21_V_per_m2": 42.2, "asymmetry": 0.15, "Vzz_axis": "towards a neighbouring Mo", "isotope": "127I", "quadrupole_coupling_size_MHz": 702, "highest_NQR_line_MHz": 210}, "I2": {"Vzz_1e21_V_per_m2": 42.3, "asymmetry": 0.14, "Vzz_axis": "towards a neighbouring Mo", "isotope": "127I", "quadrupole_coupling_size_MHz": 704, "highest_NQR_line_MHz": 210}}}, "ground_state": {"method": "r²SCAN+U+rVV10", "program": "dft", "energy_above_hull_meV_per_atom": 105, "magnetic_order": "antiferromagnetic"}, "notes_on_the_results": {"notes": ["By Löwdin's projections, I1's p orbital along the axis of Vzz holds 1.55 electrons, and the two across it 1.80 each on average; I2's p orbital along the axis of Vzz holds 1.56 electrons, and the two across it 1.82 each on average. These counts move charge from anions to cations, so they compare only between sites with like neighbours, and to about 0.03 electron. In our tests such counts followed large changes of a gradient, but not always those of about 10%.", "Where the asymmetry is near 1, Vzz's sign and axis say little.", "The remaining notes are on the crystal's structure and ground state.", "The electrons with a U may settle in several states, and this is the lowest that a search found in this cell.", "The gap in r²SCAN+U+rVV10 may be too narrow, but a U on Mo or W can also open a gap in a crystal that is really a metal."]}, "run_times": {"this_property": ["r²SCAN+U+rVV10 single point with electric field gradients (14 atoms, 96 k-points, spin-polarised): 2.9 min on 16 vCPUs (Intel Xeon).", "r²SCAN+U+rVV10 single point (14 atoms, 96 k-points, spin-polarised): 2.5 min on 16 vCPUs (Intel Xeon).", "Together these used 86 vCPU-minutes."]}}